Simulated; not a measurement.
{"formula": "CdZnSe2", "space_group": "Cm", "property": "point defect", "of": {"defect": "Li on Cd's site", "site": ["Cd", "2a", 0, 0, 0]}, "method": {"name": "HSE06 supercell at one k-point, with the atoms held where r²SCAN+rVV10 left them after a search in PBEsol, and corrected for its size", "program": "VASP 6.6.1, with our DFT code for the band gap and the permittivities, and pydefect 0.10.1 for the correction", "known_error": "Only two deep acceptors' levels were checked, which were 0.06 and 0.13 eV deeper than measured."}, "notes": ["Only the nearest neighbours are listed, so longer bonds may be left out.", "A shallow level's depth isn't the hybrid's own, since the model takes its mass and permittivity from the study in r²SCAN.", "The remaining notes are on the crystal's structure and ground state.", "The gap in r²SCAN+rVV10 is typically 20 to 30% too narrow, by our tests."], "caution": "Some of these results are doubtful; see the notes after them.", "structure": {"cell": {"a": 13.726, "b": 4.123, "c": 7.23, "beta": 99.62}, "sites": [["Cd", "2a", 0, 0, 0], ["Cd", "2a", 0.2438, 0, 0.7335], ["Zn", "2a", 0.4926, 0, 0.484], ["Zn", "2a", 0.7485, 0, 0.2447], ["Se", "2a", 0.1949, 0, 0.0709], ["Se", "2a", 0.4381, 0, 0.7878], ["Se", "2a", 0.6731, 0, 0.5285], ["Se", "2a", 0.9295, 0, 0.3179]], "relaxed_in": "r²SCAN+rVV10", "starting_structure": "a calculated one from the Alexandria database"}, "values": {"host_band_gap_eV": 1.85, "stable_charges": [0, -1], "transition_levels": [{"charges": "0/-1", "above_valence_band_eV": 0.06, "below_conduction_band_eV": 1.79, "kind": "shallow acceptor"}]}, "ground_state": {"method": "r²SCAN+rVV10", "program": "our DFT code", "energy_above_hull_meV_per_atom": 10, "magnetic_order": "none"}, "notes_on_the_results": {"notes": ["Charges from +1 to −1 were calculated, in a supercell of 48 atoms whose images lie 11.0 Å apart. There, at one mean-value k-point, away from Γ, VASP relaxed eight defect structures with PBEsol, and then, with r²SCAN+rVV10, the best at each charge that the defect held. A relaxation stops, often at its first step in the second functional, once it is predicted to gain under 4 meV more in the first or 8 meV in the second, and that gain is counted. One that runs out of steps may have up to 50 meV left. The size correction (after Kumagai and Oba) uses a static permittivity of 9.7 to 9.8 by axis. Of two sites it is on the one that is lowest at a charge of −1, by 0.00 eV in PBEsol. Its other charges were started only there, and on another site its levels may differ.", "VASP then ran HSE06 on three of the defect's structures and on the perfect cell, with the atoms held. Those are the states that were stable in r²SCAN or might become so, and the hybrid hasn't tested any other charge. The valence-band top is the perfect cell's highest level, moved by r²SCAN's step from its k-point to the true top, and the gap of 1.8 eV is HSE06's by our DFT code.", "As the Fermi level rises through the gap, the defect's charge goes from 0 to −1. (0/−1) is shallow: no deeper state of its hole was found, and a hydrogen-like model with a calculated band mass of 0.4 free-electron masses binds it by roughly 0.057 eV. No positive state was found to be stable in the gap (though the crossing (+1/−1) lies only 0.01 eV inside the valence band).", "Counting from the valence-band top, the study from r²SCAN+rVV10's energies, in the same gap, has (0/−1) shallow, about 0.057 eV from the valence-band top by a hydrogen-like model.", "At a charge of −1, it has 4 Se at 2.51 Å, where Cd had 4 Se at 2.63 Å.", "In HSE06 some of the charge is in a band at a charge of 0, so that state is left out.", "These further numbers aren't settled. A state at a charge of 0 isn't counted, since some of the charge is in a band. If it is counted, then by HSE06's own states, at +1, 0 and −1, (0/−1) lies 0.18 eV above the valence-band top. The energy of so spread a hole depends on the cell. At its one k-point, the perfect crystal's highest filled level lies 0.13 eV below the valence-band top, and the hole gains up to 0.11 eV by exchange with itself.", "The remaining notes are on the crystal's structure and ground state.", "Another structure of this formula, one built by analogy in space group I-42d, lies 5 meV per atom below the crystal."]}, "run_times": {"this_property": ["Our DFT code, r²SCAN single point, 2 runs (8 atoms): 9 s (48 k-points) and 24 s (200 k-points) on 4 vCPUs (AMD EPYC).", "Our DFT code, r²SCAN single point with band energies, 3 runs (8 atoms): from 8 s (48 k-points, bands at 5 k-points) to 26 s (48 k-points, bands at 108 k-points) on 4 vCPUs (AMD EPYC), summing to 51 s.", "Our DFT code, HSE06 single point (8 atoms, 80 k-points): 1.8 min on 16 vCPUs (AMD EPYC).", "Our DFT code, r²SCAN DFPT Γ-point phonons, permittivity and Born charges with their ground state (8 atoms, 128 k-points, 363-point k-mesh for the density and further k-points of its own for the field's response): 2.2 min on 16 vCPUs (AMD EPYC).", "pydefect, finite-size charge corrections, 9 runs: 2 to 3 s each on 4 vCPUs, summing to 20 s.", "Its runs, timed or not, include those on the perfect crystal, and the semilocal search for the defect's structures."]}}